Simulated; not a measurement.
{"material": "amorphous Nb₀.₆Si₀.₄O₂.₃ on 4H-SiC", "family": "amorphous insulators on GaN and silicon carbide", "design": {"channel": "4H-SiC", "host": "Nb", "guest": "Si", "share": 0.4, "nitrogen": 0}, "what": "one periodic stack of amorphous Nb₀.₆Si₀.₄O₂.₃ and 4H-SiC(0001), with two interfaces", "formula": "Nb18C120H24O81Si132", "method": "Quenched from the melt with the learned potential PET-MAD, and partly relaxed in r²SCAN with the channel's inner planes held. The barriers use this stack's line-up, HSE06 edges for the channel, and dielectric-dependent PBE0 edges for the vibrating glass. The channel is two mirrored halves, whose backs are capped with hydrogen and face each other across a gap.", "check_against_measurements": {"summary": "Barriers for holes were compared with 18 photoemission values from three groups, mostly of simple oxides on GaN. A change of insulator within one group's values was 0.63 eV off, against 1.03 eV for predicting no change, but among the metal oxides alone it was hardly better than predicting no change. Barriers for electrons failed the same check (1.6 eV off, no better than no change), and oxynitrides, the interface's own dipole and the other properties are unchecked.", "properties": {"barrier for holes": {"bar": "missed, with an error in a change of 0.63 eV, where 0.5 was allowed and predicting no change gives 1.03", "least_change_taken_as_resolved": "0.65 eV"}}, "failed": {"barrier for electrons": "an error in a change of 1.63 eV, against a bar of 0.50 and 1.60 for predicting no change"}}, "known_limit": "Against 12 measured cases on GaN and SiC, ten of this method's conduction edges were within about 0.8 eV, as often high as low. MgO's was about 3 eV too low, and that of an oxide of Al and Ti 1.5 eV too high. So a change in the barrier for electrons between insulators was no better than predicting none.", "caveats": ["By our own rule, a cell is partly crystallised if its cations' strongest Bragg peak is over half a perfect crystal's. Glassy ones have 0.15 to 0.4 of it, and some lie between.", "The hybrid's gaps of these glasses can miss those of real films by about 2 eV either way. Silica's is 9.9 eV against a measured 8.9 (Afanas'ev and Stesmans, 2000), and MgO's barriers on GaN are 2.3 eV for holes and 0.1 for electrons, against a measured 1.2 and 2.8 (Supardan and colleagues, 2019)."], "quench_ps": 14.1, "partly_crystallised": false, "strongest_bragg_peak_of_the_cations": 0.282, "barriers_ev": {"electrons": 1.801, "holes": 1.2}, "r2scan_gap_at_one_k_point_ev": 0.108, "largest_force_left_ev_angstrom": 0.114, "structure_from_learned_potential": {"lattice_angstrom": [[9.228, 5.328, 0.0], [-9.228, 5.328, 0.0], [0.0, 0.0, 50.206]], "sites_fractional": [["Si", 0.9995, 0.5018, 0.5444], ["Si", 0.1641, 0.8332, 0.5471], ["Si", 0.0007, 0.0053, 0.5459], ["Si", 0.1638, 0.3355, 0.5457], ["Si", 0.3365, 0.6718, 0.5461], ["Si", 0.3328, 0.1712, 0.5467], ["Si", 0.5014, 0.5031, 0.5466], ["Si", 0.6659, 0.8342, 0.5446], ["Si", 0.5014, 0.0, 0.5464], ["Si", 0.6657, 0.339, 0.5476], ["Si", 0.8297, 0.6662, 0.5462], ["Si", 0.8337, 0.171, 0.5456], ["C", 0.168, 0.6698, 0.5338], ["C", 0.3329, 0.0021, 0.5352], ["C", 0.1672, 0.1703, 0.5334], ["C", 0.3326, 0.502, 0.5344], ["C", 0.5, 0.8356, 0.532], ["C", 0.4987, 0.3349, 0.5338], ["C", 0.6659, 0.6681, 0.5327], ["C", 0.8337, 0.0031, 0.5337], ["C", 0.6656, 0.17, 0.5346], ["C", 0.8327, 0.5015, 0.5332], ["C", 0.9991, 0.8359, 0.5344], ["C", 0.9996, 0.3349, 0.532], ["Si", 0.1672, 0.6676, 0.4959], ["Si", 0.3333, 0.0003, 0.4964], ["Si", 0.167, 0.1675, 0.4957], ["Si", 0.3333, 0.5004, 0.4961], ["Si", 0.4998, 0.8336, 0.4953], ["Si", 0.4998, 0.3335, 0.4961], ["Si", 0.6663, 0.6665, 0.4956], ["Si", 0.8335, 0.0006, 0.4958], ["Si", 0.6663, 0.1675, 0.4963], ["Si", 0.8326, 0.4998, 0.4958], ["Si", 0.9998, 0.8337, 0.4962], ["Si", 0.9999, 0.3334, 0.4951], ["C", 0.1667, 0.5, 0.4833], ["C", 0.3333, 0.8333, 0.4833], ["C", 0.1667, 1.0, 0.4833], ["C", 0.3333, 0.3333, 0.4833], ["C", 0.5, 0.6667, 0.4833], ["C", 0.5, 0.1667, 0.4833], ["C", 0.6667, 0.5, 0.4833], ["C", 0.8333, 0.8333, 0.4833], ["C", 0.6667, 1.0, 0.4833], ["C", 0.8333, 0.3333, 0.4833], ["C", 0.0, 0.6667, 0.4833], ["C", 0.0, 0.1667, 0.4833], ["Si", 0.1667, 0.5, 0.4455], ["Si", 0.3333, 0.8333, 0.4455], ["Si", 0.1667, 1.0, 0.4455], ["Si", 0.3333, 0.3333, 0.4455], ["Si", 0.5, 0.6667, 0.4455], ["Si", 0.5, 0.1667, 0.4455], ["Si", 0.6667, 0.5, 0.4455], ["Si", 0.8333, 0.8333, 0.4455], ["Si", 0.6667, 1.0, 0.4455], ["Si", 0.8333, 0.3333, 0.4455], ["Si", 0.0, 0.6667, 0.4455], ["Si", 0.0, 0.1667, 0.4455], ["C", 0.1667, 0.6667, 0.433], ["C", 0.3333, 0.0, 0.433], ["C", 0.1667, 0.1667, 0.433], ["C", 0.3333, 0.5, 0.433], ["C", 0.5, 0.8333, 0.433], ["C", 0.5, 0.3333, 0.433], ["C", 0.6667, 0.6667, 0.433], ["C", 0.8333, 0.0, 0.433], ["C", 0.6667, 0.1667, 0.433], ["C", 0.8333, 0.5, 0.433], ["C", 0.0, 0.8333, 0.433], ["C", 0.0, 0.3333, 0.433], ["Si", 0.1667, 0.6667, 0.3954], ["Si", 0.3333, 0.0, 0.3954], ["Si", 0.1667, 0.1667, 0.3954], ["Si", 0.3333, 0.5, 0.3954], ["Si", 0.5, 0.8333, 0.3954], ["Si", 0.5, 0.3333, 0.3954], ["Si", 0.6667, 0.6667, 0.3954], ["Si", 0.8333, 0.0, 0.3954], ["Si", 0.6667, 0.1667, 0.3954], ["Si", 0.8333, 0.5, 0.3954], ["Si", 0.0, 0.8333, 0.3954], ["Si", 0.0, 0.3333, 0.3954], ["C", 1.0, 0.5, 0.383], ["C", 0.1667, 0.8333, 0.383], ["C", 0.0, 0.0, 0.383], ["C", 0.1667, 0.3333, 0.383], ["C", 0.3333, 0.6667, 0.383], ["C", 0.3333, 0.1667, 0.383], ["C", 0.5, 0.5, 0.383], ["C", 0.6667, 0.8333, 0.383], ["C", 0.5, 1.0, 0.383], ["C", 0.6667, 0.3333, 0.383], ["C", 0.8333, 0.6667, 0.383], ["C", 0.8333, 0.1667, 0.383], ["Si", 1.0, 0.5, 0.3452], ["Si", 0.1667, 0.8333, 0.3452], ["Si", 0.0, 0.0, 0.3452], ["Si", 0.1667, 0.3333, 0.3452], ["Si", 0.3333, 0.6667, 0.3452], ["Si", 0.3333, 0.1667, 0.3452], ["Si", 0.5, 0.5, 0.3452], ["Si", 0.6667, 0.8333, 0.3452], ["Si", 0.5, 1.0, 0.3452], ["Si", 0.6667, 0.3333, 0.3452], ["Si", 0.8333, 0.6667, 0.3452], ["Si", 0.8333, 0.1667, 0.3452], ["C", 0.1667, 0.6667, 0.3327], ["C", 0.3333, 0.0, 0.3327], ["C", 0.1667, 0.1667, 0.3327], ["C", 0.3333, 0.5, 0.3327], ["C", 0.5, 0.8333, 0.3327], ["C", 0.5, 0.3333, 0.3327], ["C", 0.6667, 0.6667, 0.3327], ["C", 0.8333, 0.0, 0.3327], ["C", 0.6667, 0.1667, 0.3327], ["C", 0.8333, 0.5, 0.3327], ["C", 0.0, 0.8333, 0.3327], ["C", 0.0, 0.3333, 0.3327], ["H", 0.1667, 0.6667, 0.3114], ["H", 0.3333, 0.0, 0.3114], ["H", 0.1667, 0.1667, 0.3114], ["H", 0.3333, 0.5, 0.3114], ["H", 0.5, 0.8333, 0.3114], ["H", 0.5, 0.3333, 0.3114], ["H", 0.6667, 0.6667, 0.3114], ["H", 0.8333, 0.0, 0.3114], ["H", 0.6667, 0.1667, 0.3114], ["H", 0.8333, 0.5, 0.3114], ["H", 0.0, 0.8333, 0.3114], ["H", 0.0, 0.3333, 0.3114], ["Si", 0.0006, 0.4974, 0.0007], ["Si", 0.1652, 0.8325, 0.9999], ["Si", 0.0014, 0.0035, 0.0028], ["Si", 0.1669, 0.3341, 0.0024], ["Si", 0.3329, 0.6659, 0.0017], ["Si", 0.3321, 0.1667, 0.0003], ["Si", 0.498, 0.5001, 0.0003], ["Si", 0.6667, 0.8346, 0.9986], ["Si", 0.5043, 0.0065, 0.9997], ["Si", 0.6661, 0.3354, 0.0007], ["Si", 0.8393, 0.6714, 0.999], ["Si", 0.8307, 0.1676, 0.0011], ["C", 0.1664, 0.667, 0.0126], ["C", 0.3332, 0.0, 0.0114], ["C", 0.169, 0.169, 0.0139], ["C", 0.3338, 0.5005, 0.0135], ["C", 0.5009, 0.8357, 0.0116], ["C", 0.4986, 0.3339, 0.0124], ["C", 0.6684, 0.6676, 0.0108], ["C", 0.8313, 0.9997, 0.0124], ["C", 0.667, 0.1704, 0.0136], ["C", 0.8347, 0.5025, 0.0119], ["C", 0.0013, 0.8354, 0.013], ["C", 0.9998, 0.332, 0.0132], ["Si", 0.1665, 0.6669, 0.0503], ["Si", 0.3333, 0.0, 0.0499], ["Si", 0.1675, 0.1673, 0.051], ["Si", 0.3336, 0.5, 0.0509], ["Si", 0.5006, 0.8341, 0.0499], ["Si", 0.4996, 0.3333, 0.0502], ["Si", 0.6673, 0.667, 0.0496], ["Si", 0.8322, 0.9995, 0.0503], ["Si", 0.6666, 0.1674, 0.0506], ["Si", 0.8335, 0.5006, 0.05], ["Si", 0.0001, 0.8333, 0.0505], ["Si", 0.9997, 0.333, 0.0507], ["C", 0.1667, 0.5, 0.0626], ["C", 0.3333, 0.8333, 0.0626], ["C", 0.1667, 1.0, 0.0626], ["C", 0.3333, 0.3333, 0.0626], ["C", 0.5, 0.6667, 0.0626], ["C", 0.5, 0.1667, 0.0626], ["C", 0.6667, 0.5, 0.0626], ["C", 0.8333, 0.8333, 0.0626], ["C", 0.6667, 1.0, 0.0626], ["C", 0.8333, 0.3333, 0.0626], ["C", 0.0, 0.6667, 0.0626], ["C", 0.0, 0.1667, 0.0626], ["Si", 0.1667, 0.5, 0.1003], ["Si", 0.3333, 0.8333, 0.1003], ["Si", 0.1667, 1.0, 0.1003], ["Si", 0.3333, 0.3333, 0.1003], ["Si", 0.5, 0.6667, 0.1003], ["Si", 0.5, 0.1667, 0.1003], ["Si", 0.6667, 0.5, 0.1003], ["Si", 0.8333, 0.8333, 0.1003], ["Si", 0.6667, 1.0, 0.1003], ["Si", 0.8333, 0.3333, 0.1003], ["Si", 0.0, 0.6667, 0.1003], ["Si", 0.0, 0.1667, 0.1003], ["C", 0.1667, 0.6667, 0.1129], ["C", 0.3333, 0.0, 0.1129], ["C", 0.1667, 0.1667, 0.1129], ["C", 0.3333, 0.5, 0.1129], ["C", 0.5, 0.8333, 0.1129], ["C", 0.5, 0.3333, 0.1129], ["C", 0.6667, 0.6667, 0.1129], ["C", 0.8333, 0.0, 0.1129], ["C", 0.6667, 0.1667, 0.1129], ["C", 0.8333, 0.5, 0.1129], ["C", 0.0, 0.8333, 0.1129], ["C", 0.0, 0.3333, 0.1129], ["Si", 0.1667, 0.6667, 0.1505], ["Si", 0.3333, 0.0, 0.1505], ["Si", 0.1667, 0.1667, 0.1505], ["Si", 0.3333, 0.5, 0.1505], ["Si", 0.5, 0.8333, 0.1505], ["Si", 0.5, 0.3333, 0.1505], ["Si", 0.6667, 0.6667, 0.1505], ["Si", 0.8333, 0.0, 0.1505], ["Si", 0.6667, 0.1667, 0.1505], ["Si", 0.8333, 0.5, 0.1505], ["Si", 0.0, 0.8333, 0.1505], ["Si", 0.0, 0.3333, 0.1505], ["C", 1.0, 0.5, 0.1629], ["C", 0.1667, 0.8333, 0.1629], ["C", 0.0, 0.0, 0.1629], ["C", 0.1667, 0.3333, 0.1629], ["C", 0.3333, 0.6667, 0.1629], ["C", 0.3333, 0.1667, 0.1629], ["C", 0.5, 0.5, 0.1629], ["C", 0.6667, 0.8333, 0.1629], ["C", 0.5, 1.0, 0.1629], ["C", 0.6667, 0.3333, 0.1629], ["C", 0.8333, 0.6667, 0.1629], ["C", 0.8333, 0.1667, 0.1629], ["Si", 1.0, 0.5, 0.2006], ["Si", 0.1667, 0.8333, 0.2006], ["Si", 0.0, 0.0, 0.2006], ["Si", 0.1667, 0.3333, 0.2006], ["Si", 0.3333, 0.6667, 0.2006], ["Si", 0.3333, 0.1667, 0.2006], ["Si", 0.5, 0.5, 0.2006], ["Si", 0.6667, 0.8333, 0.2006], ["Si", 0.5, 1.0, 0.2006], ["Si", 0.6667, 0.3333, 0.2006], ["Si", 0.8333, 0.6667, 0.2006], ["Si", 0.8333, 0.1667, 0.2006], ["C", 0.1667, 0.6667, 0.2132], ["C", 0.3333, 0.0, 0.2132], ["C", 0.1667, 0.1667, 0.2132], ["C", 0.3333, 0.5, 0.2132], ["C", 0.5, 0.8333, 0.2132], ["C", 0.5, 0.3333, 0.2132], ["C", 0.6667, 0.6667, 0.2132], ["C", 0.8333, 0.0, 0.2132], ["C", 0.6667, 0.1667, 0.2132], ["C", 0.8333, 0.5, 0.2132], ["C", 0.0, 0.8333, 0.2132], ["C", 0.0, 0.3333, 0.2132], ["H", 0.1667, 0.6667, 0.2345], ["H", 0.3333, 0.0, 0.2345], ["H", 0.1667, 0.1667, 0.2345], ["H", 0.3333, 0.5, 0.2345], ["H", 0.5, 0.8333, 0.2345], ["H", 0.5, 0.3333, 0.2345], ["H", 0.6667, 0.6667, 0.2345], ["H", 0.8333, 0.0, 0.2345], ["H", 0.6667, 0.1667, 0.2345], ["H", 0.8333, 0.5, 0.2345], ["H", 0.0, 0.8333, 0.2345], ["H", 0.0, 0.3333, 0.2345], ["O", 0.3432, 0.163, 0.641], ["O", 0.063, 0.4434, 0.8052], ["O", 0.3793, 0.0692, 0.6928], ["O", 0.5076, 0.9788, 0.5789], ["Si", 0.9983, 0.4749, 0.9365], ["O", 0.8666, 0.6894, 0.9664], ["Nb", 0.5099, 0.8213, 0.6585], ["Si", 0.0374, 0.2963, 0.6453], ["O", 0.6523, 0.836, 0.5769], ["O", 0.095, 0.9422, 0.6205], ["O", 0.1926, 0.5882, 0.7619], ["Nb", 0.1619, 0.1204, 0.605], ["O", 0.436, 0.6229, 0.6632], ["O", 0.0167, 0.0314, 0.5787], ["O", 0.3341, 0.3471, 0.9281], ["O", 0.9142, 0.5085, 0.769], ["Nb", 0.062, 0.8671, 0.7939], ["O", 0.8565, 0.0228, 0.731], ["O", 0.2923, 0.371, 0.8116], ["Si", 0.1434, 0.8219, 0.6116], ["O", 0.7977, 0.7014, 0.7231], ["Nb", 0.2867, 0.0054, 0.7335], ["O", 0.0493, 0.0568, 0.801], ["O", 0.0273, 0.1112, 0.9194], ["O", 0.8999, 0.7601, 0.7741], ["O", 0.1037, 0.8562, 0.7132], ["Nb", 0.1109, 0.2875, 0.8068], ["O", 0.1514, 0.4328, 0.6626], ["O", 0.5664, 0.3237, 0.6734], ["O", 0.8165, 0.1684, 0.969], ["Nb", 0.337, 0.5305, 0.9411], ["O", 0.155, 0.4883, 0.9268], ["O", 0.8965, 0.6529, 0.6707], ["O", 0.3286, 0.6413, 0.9692], ["Si", 0.3025, 0.4843, 0.6781], ["O", 0.8976, 0.1776, 0.6613], ["O", 0.2274, 0.9752, 0.7686], ["O", 0.7711, 0.4512, 0.628], ["O", 0.021, 0.0285, 0.9704], ["Nb", 0.9293, 0.7966, 0.6969], ["O", 0.0052, 0.4877, 0.5768], ["O", 0.1137, 0.7183, 0.7967], ["O", 0.1717, 0.3317, 0.9684], ["O", 0.5268, 0.0325, 0.9677], ["O", 0.3507, 0.8219, 0.6724], ["Nb", 0.9565, 0.994, 0.8387], ["Nb", 0.3374, 0.6796, 0.7359], ["O", 0.9782, 0.9498, 0.8773], ["Nb", 0.662, 0.5094, 0.6033], ["O", 0.0281, 0.2001, 0.8409], ["Nb", 0.0493, 0.1719, 0.7364], ["Si", 0.6508, 0.8398, 0.9336], ["O", 0.1553, 0.8232, 0.5796], ["O", 0.6576, 0.8985, 0.6835], ["O", 0.0228, 0.8534, 0.8301], ["O", 0.0061, 0.4859, 0.9688], ["Si", 0.0101, 0.7524, 0.9466], ["O", 0.8547, 0.3284, 0.9274], ["Nb", 0.3853, 0.0139, 0.657], ["Nb", 0.1565, 0.1713, 0.9474], ["O", 0.5647, 0.051, 0.6522], ["Si", 0.5115, 0.8352, 0.5899], ["O", 0.7208, 0.4196, 0.7233], ["Nb", 0.8297, 0.0796, 0.6948], ["Nb", 0.5953, 0.2507, 0.7069], ["O", 0.5138, 0.5072, 0.5787], ["Si", 0.4423, 0.3261, 0.6545], ["O", 0.2967, 0.5376, 0.7078], ["O", 0.8129, 0.6518, 0.578], ["O", 0.6502, 0.9877, 0.9251], ["O", 0.1384, 0.3295, 0.579], ["O", 0.5024, 0.4317, 0.6293], ["O", 0.7733, 0.6802, 0.6267], ["O", 0.854, 0.1953, 0.5781], ["O", 0.6613, 0.3565, 0.5796], ["O", 0.2988, 0.8908, 0.6255], ["O", 0.6296, 0.495, 0.7716], ["Si", 0.8706, 0.6152, 0.6391], ["O", 0.3451, 0.8622, 0.7316], ["O", 0.1925, 0.1272, 0.7295], ["O", 0.7848, 0.8461, 0.9183], ["O", 0.3613, 0.6949, 0.5787], ["O", 0.4963, 0.6918, 0.9258], ["O", 0.5342, 0.8283, 0.6212], ["O", 0.9882, 0.3563, 0.6206], ["O", 0.1186, 0.2167, 0.6311], ["Si", 0.9502, 0.9403, 0.9076], ["O", 0.6561, 0.3348, 0.9678], ["O", 0.7734, 0.9125, 0.835], ["O", 0.3149, 0.1736, 0.5798], ["O", 0.0754, 0.2721, 0.7669], ["O", 0.1487, 0.8196, 0.9673], ["O", 0.0405, 0.8848, 0.9267], ["O", 0.3212, 0.1703, 0.9668], ["O", 0.0191, 0.2566, 0.707], ["O", 0.9289, 0.9604, 0.6853], ["O", 0.7058, 0.1587, 0.7045], ["Nb", 0.5305, 0.3607, 0.9394], ["O", 0.5467, 0.2048, 0.9241], ["O", 0.0305, 0.6754, 0.626], ["Si", 0.9942, 0.3425, 0.5893], ["Si", 0.0687, 0.56, 0.7841], ["O", 0.4996, 0.7203, 0.7494], ["O", 0.0014, 0.6235, 0.9281], ["O", 0.4751, 0.1752, 0.7373], ["O", 0.4818, 0.4912, 0.9673], ["Nb", 0.7857, 0.5688, 0.7541], ["Nb", 0.6785, 0.1573, 0.9418], ["O", 0.6668, 0.8356, 0.9659], ["O", 0.6488, 0.505, 0.9211], ["O", 0.3431, 0.3572, 0.6753]]}, "structure_after_r2scan": {"lattice_angstrom": [[9.228, 5.328, 0.0], [-9.228, 5.328, 0.0], [0.0, 0.0, 50.206]], "sites_fractional": [["Si", 0.9992, 0.4983, 0.5446], ["Si", 0.1648, 0.8295, 0.5468], ["Si", 0.002, 0.0027, 0.5461], ["Si", 0.164, 0.3339, 0.5455], ["Si", 0.336, 0.6681, 0.5454], ["Si", 0.3328, 0.1677, 0.5465], ["Si", 0.5021, 0.5003, 0.5466], ["Si", 0.6666, 0.8318, 0.5443], ["Si", 0.5016, 0.9965, 0.5465], ["Si", 0.6656, 0.335, 0.5467], ["Si", 0.8302, 0.6632, 0.546], ["Si", 0.8344, 0.1688, 0.5456], ["C", 0.1671, 0.6661, 0.5336], ["C", 0.3332, 0.9988, 0.535], ["C", 0.1676, 0.1683, 0.5334], ["C", 0.3334, 0.4993, 0.5342], ["C", 0.5003, 0.8331, 0.5318], ["C", 0.4983, 0.3321, 0.5335], ["C", 0.6665, 0.666, 0.5327], ["C", 0.8346, 0.001, 0.5338], ["C", 0.6655, 0.1664, 0.5344], ["C", 0.8332, 0.4988, 0.533], ["C", 0.9996, 0.8332, 0.5344], ["C", 0.9995, 0.3327, 0.5318], ["Si", 0.1669, 0.6668, 0.4959], ["Si", 0.3335, 0.9999, 0.4965], ["Si", 0.1671, 0.1673, 0.4959], ["Si", 0.3336, 0.4998, 0.4962], ["Si", 0.4999, 0.8333, 0.4952], ["Si", 0.4996, 0.3331, 0.4961], ["Si", 0.6664, 0.6662, 0.4957], ["Si", 0.8339, 0.0004, 0.4959], ["Si", 0.6663, 0.1668, 0.4963], ["Si", 0.833, 0.4996, 0.4958], ["Si", 0.9998, 0.8332, 0.4963], ["Si", 0.9998, 0.3331, 0.4952], ["C", 0.1667, 0.5, 0.4833], ["C", 0.3333, 0.8333, 0.4833], ["C", 0.1667, 1.0, 0.4833], ["C", 0.3333, 0.3333, 0.4833], ["C", 0.5, 0.6667, 0.4833], ["C", 0.5, 0.1667, 0.4833], ["C", 0.6667, 0.5, 0.4833], ["C", 0.8333, 0.8333, 0.4833], ["C", 0.6667, 1.0, 0.4833], ["C", 0.8333, 0.3333, 0.4833], ["C", 0.0, 0.6667, 0.4833], ["C", 0.0, 0.1667, 0.4833], ["Si", 0.1667, 0.5, 0.4455], ["Si", 0.3333, 0.8333, 0.4455], ["Si", 0.1667, 1.0, 0.4455], ["Si", 0.3333, 0.3333, 0.4455], ["Si", 0.5, 0.6667, 0.4455], ["Si", 0.5, 0.1667, 0.4455], ["Si", 0.6667, 0.5, 0.4455], ["Si", 0.8333, 0.8333, 0.4455], ["Si", 0.6667, 1.0, 0.4455], ["Si", 0.8333, 0.3333, 0.4455], ["Si", 0.0, 0.6667, 0.4455], ["Si", 0.0, 0.1667, 0.4455], ["C", 0.1667, 0.6667, 0.433], ["C", 0.3333, 0.0, 0.433], ["C", 0.1667, 0.1667, 0.433], ["C", 0.3333, 0.5, 0.433], ["C", 0.5, 0.8333, 0.433], ["C", 0.5, 0.3333, 0.433], ["C", 0.6667, 0.6667, 0.433], ["C", 0.8333, 0.0, 0.433], ["C", 0.6667, 0.1667, 0.433], ["C", 0.8333, 0.5, 0.433], ["C", 0.0, 0.8333, 0.433], ["C", 0.0, 0.3333, 0.433], ["Si", 0.1667, 0.6667, 0.3954], ["Si", 0.3333, 0.0, 0.3954], ["Si", 0.1667, 0.1667, 0.3954], ["Si", 0.3333, 0.5, 0.3954], ["Si", 0.5, 0.8333, 0.3954], ["Si", 0.5, 0.3333, 0.3954], ["Si", 0.6667, 0.6667, 0.3954], ["Si", 0.8333, 0.0, 0.3954], ["Si", 0.6667, 0.1667, 0.3954], ["Si", 0.8333, 0.5, 0.3954], ["Si", 0.0, 0.8333, 0.3954], ["Si", 0.0, 0.3333, 0.3954], ["C", 1.0, 0.5, 0.383], ["C", 0.1667, 0.8333, 0.383], ["C", 0.0, 0.0, 0.383], ["C", 0.1667, 0.3333, 0.383], ["C", 0.3333, 0.6667, 0.383], ["C", 0.3333, 0.1667, 0.383], ["C", 0.5, 0.5, 0.383], ["C", 0.6667, 0.8333, 0.383], ["C", 0.5, 1.0, 0.383], ["C", 0.6667, 0.3333, 0.383], ["C", 0.8333, 0.6667, 0.383], ["C", 0.8333, 0.1667, 0.383], ["Si", 1.0, 0.5, 0.3452], ["Si", 0.1667, 0.8333, 0.3452], ["Si", 0.0, 0.0, 0.3452], ["Si", 0.1667, 0.3333, 0.3452], ["Si", 0.3333, 0.6667, 0.3452], ["Si", 0.3333, 0.1667, 0.3452], ["Si", 0.5, 0.5, 0.3452], ["Si", 0.6667, 0.8333, 0.3452], ["Si", 0.5, 1.0, 0.3452], ["Si", 0.6667, 0.3333, 0.3452], ["Si", 0.8333, 0.6667, 0.3452], ["Si", 0.8333, 0.1667, 0.3452], ["C", 0.1667, 0.6667, 0.3327], ["C", 0.3333, 0.0, 0.3327], ["C", 0.1667, 0.1667, 0.3327], ["C", 0.3333, 0.5, 0.3327], ["C", 0.5, 0.8333, 0.3327], ["C", 0.5, 0.3333, 0.3327], ["C", 0.6667, 0.6667, 0.3327], ["C", 0.8333, 0.0, 0.3327], ["C", 0.6667, 0.1667, 0.3327], ["C", 0.8333, 0.5, 0.3327], ["C", 0.0, 0.8333, 0.3327], ["C", 0.0, 0.3333, 0.3327], ["H", 0.1667, 0.6667, 0.3114], ["H", 0.3333, 0.0, 0.3114], ["H", 0.1667, 0.1667, 0.3114], ["H", 0.3333, 0.5, 0.3114], ["H", 0.5, 0.8333, 0.3114], ["H", 0.5, 0.3333, 0.3114], ["H", 0.6667, 0.6667, 0.3114], ["H", 0.8333, 0.0, 0.3114], ["H", 0.6667, 0.1667, 0.3114], ["H", 0.8333, 0.5, 0.3114], ["H", 0.0, 0.8333, 0.3114], ["H", 0.0, 0.3333, 0.3114], ["Si", 0.9999, 0.496, 0.0006], ["Si", 0.1644, 0.8306, 0.9996], ["Si", 0.0004, 0.0029, 0.0019], ["Si", 0.1659, 0.3329, 0.0018], ["Si", 0.3323, 0.6647, 0.0013], ["Si", 0.3308, 0.1646, 0.9998], ["Si", 0.4973, 0.499, 0.9999], ["Si", 0.6657, 0.8334, 0.9985], ["Si", 0.5035, 0.0054, 0.9994], ["Si", 0.6657, 0.3342, 0.0002], ["Si", 0.8388, 0.6701, 0.9988], ["Si", 0.8296, 0.1663, 0.0007], ["C", 0.1657, 0.6655, 0.0125], ["C", 0.3323, 0.9984, 0.0113], ["C", 0.168, 0.168, 0.0135], ["C", 0.333, 0.4993, 0.0133], ["C", 0.5002, 0.8346, 0.0115], ["C", 0.4979, 0.3326, 0.0121], ["C", 0.6679, 0.6666, 0.0107], ["C", 0.8307, 0.9987, 0.0123], ["C", 0.6663, 0.1695, 0.0134], ["C", 0.8342, 0.5013, 0.0118], ["C", 0.0009, 0.8352, 0.0127], ["C", 0.9991, 0.3308, 0.0131], ["Si", 0.1665, 0.6666, 0.0502], ["Si", 0.3331, 0.9996, 0.0497], ["Si", 0.1673, 0.1671, 0.0507], ["Si", 0.3333, 0.4995, 0.0506], ["Si", 0.5003, 0.8339, 0.0497], ["Si", 0.4993, 0.3329, 0.05], ["Si", 0.6672, 0.6667, 0.0494], ["Si", 0.8323, 0.9993, 0.0501], ["Si", 0.6665, 0.1673, 0.0504], ["Si", 0.8333, 0.5002, 0.0498], ["Si", 1.0, 0.8334, 0.0502], ["Si", 0.9996, 0.3326, 0.0505], ["C", 0.1667, 0.5, 0.0626], ["C", 0.3333, 0.8333, 0.0626], ["C", 0.1667, 1.0, 0.0626], ["C", 0.3333, 0.3333, 0.0626], ["C", 0.5, 0.6667, 0.0626], ["C", 0.5, 0.1667, 0.0626], ["C", 0.6667, 0.5, 0.0626], ["C", 0.8333, 0.8333, 0.0626], ["C", 0.6667, 1.0, 0.0626], ["C", 0.8333, 0.3333, 0.0626], ["C", 0.0, 0.6667, 0.0626], ["C", 0.0, 0.1667, 0.0626], ["Si", 0.1667, 0.5, 0.1003], ["Si", 0.3333, 0.8333, 0.1003], ["Si", 0.1667, 1.0, 0.1003], ["Si", 0.3333, 0.3333, 0.1003], ["Si", 0.5, 0.6667, 0.1003], ["Si", 0.5, 0.1667, 0.1003], ["Si", 0.6667, 0.5, 0.1003], ["Si", 0.8333, 0.8333, 0.1003], ["Si", 0.6667, 1.0, 0.1003], ["Si", 0.8333, 0.3333, 0.1003], ["Si", 0.0, 0.6667, 0.1003], ["Si", 0.0, 0.1667, 0.1003], ["C", 0.1667, 0.6667, 0.1129], ["C", 0.3333, 0.0, 0.1129], ["C", 0.1667, 0.1667, 0.1129], ["C", 0.3333, 0.5, 0.1129], ["C", 0.5, 0.8333, 0.1129], ["C", 0.5, 0.3333, 0.1129], ["C", 0.6667, 0.6667, 0.1129], ["C", 0.8333, 0.0, 0.1129], ["C", 0.6667, 0.1667, 0.1129], ["C", 0.8333, 0.5, 0.1129], ["C", 0.0, 0.8333, 0.1129], ["C", 0.0, 0.3333, 0.1129], ["Si", 0.1667, 0.6667, 0.1505], ["Si", 0.3333, 0.0, 0.1505], ["Si", 0.1667, 0.1667, 0.1505], ["Si", 0.3333, 0.5, 0.1505], ["Si", 0.5, 0.8333, 0.1505], ["Si", 0.5, 0.3333, 0.1505], ["Si", 0.6667, 0.6667, 0.1505], ["Si", 0.8333, 0.0, 0.1505], ["Si", 0.6667, 0.1667, 0.1505], ["Si", 0.8333, 0.5, 0.1505], ["Si", 0.0, 0.8333, 0.1505], ["Si", 0.0, 0.3333, 0.1505], ["C", 1.0, 0.5, 0.1629], ["C", 0.1667, 0.8333, 0.1629], ["C", 0.0, 0.0, 0.1629], ["C", 0.1667, 0.3333, 0.1629], ["C", 0.3333, 0.6667, 0.1629], ["C", 0.3333, 0.1667, 0.1629], ["C", 0.5, 0.5, 0.1629], ["C", 0.6667, 0.8333, 0.1629], ["C", 0.5, 1.0, 0.1629], ["C", 0.6667, 0.3333, 0.1629], ["C", 0.8333, 0.6667, 0.1629], ["C", 0.8333, 0.1667, 0.1629], ["Si", 1.0, 0.5, 0.2006], ["Si", 0.1667, 0.8333, 0.2006], ["Si", 0.0, 0.0, 0.2006], ["Si", 0.1667, 0.3333, 0.2006], ["Si", 0.3333, 0.6667, 0.2006], ["Si", 0.3333, 0.1667, 0.2006], ["Si", 0.5, 0.5, 0.2006], ["Si", 0.6667, 0.8333, 0.2006], ["Si", 0.5, 1.0, 0.2006], ["Si", 0.6667, 0.3333, 0.2006], ["Si", 0.8333, 0.6667, 0.2006], ["Si", 0.8333, 0.1667, 0.2006], ["C", 0.1667, 0.6667, 0.2132], ["C", 0.3333, 0.0, 0.2132], ["C", 0.1667, 0.1667, 0.2132], ["C", 0.3333, 0.5, 0.2132], ["C", 0.5, 0.8333, 0.2132], ["C", 0.5, 0.3333, 0.2132], ["C", 0.6667, 0.6667, 0.2132], ["C", 0.8333, 0.0, 0.2132], ["C", 0.6667, 0.1667, 0.2132], ["C", 0.8333, 0.5, 0.2132], ["C", 0.0, 0.8333, 0.2132], ["C", 0.0, 0.3333, 0.2132], ["H", 0.1667, 0.6667, 0.2345], ["H", 0.3333, 0.0, 0.2345], ["H", 0.1667, 0.1667, 0.2345], ["H", 0.3333, 0.5, 0.2345], ["H", 0.5, 0.8333, 0.2345], ["H", 0.5, 0.3333, 0.2345], ["H", 0.6667, 0.6667, 0.2345], ["H", 0.8333, 0.0, 0.2345], ["H", 0.6667, 0.1667, 0.2345], ["H", 0.8333, 0.5, 0.2345], ["H", 0.0, 0.8333, 0.2345], ["H", 0.0, 0.3333, 0.2345], ["O", 0.334, 0.1348, 0.6386], ["O", 0.0175, 0.3696, 0.801], ["O", 0.3733, 0.0232, 0.6938], ["O", 0.5076, 0.9715, 0.5789], ["Si", 0.9979, 0.4707, 0.9365], ["O", 0.8654, 0.6853, 0.9662], ["Nb", 0.5113, 0.796, 0.6578], ["Si", 0.0431, 0.2785, 0.6454], ["O", 0.6514, 0.8311, 0.5765], ["O", 0.0878, 0.9176, 0.6202], ["O", 0.1066, 0.5102, 0.7544], ["Nb", 0.1663, 0.0994, 0.6055], ["O", 0.4393, 0.5984, 0.664], ["O", 0.0214, 0.0251, 0.5788], ["O", 0.3343, 0.3455, 0.9277], ["O", 0.8463, 0.4357, 0.7709], ["Nb", 0.0375, 0.8063, 0.7927], ["O", 0.8627, 0.9889, 0.7305], ["O", 0.2533, 0.3137, 0.8176], ["Si", 0.1466, 0.8067, 0.6113], ["O", 0.7861, 0.6599, 0.7214], ["Nb", 0.2816, 0.9453, 0.734], ["O", 0.0249, 0.9986, 0.7997], ["O", 0.0364, 0.1045, 0.9173], ["O", 0.8746, 0.7075, 0.7727], ["O", 0.0992, 0.8039, 0.7133], ["Nb", 0.0802, 0.2257, 0.8062], ["O", 0.1594, 0.4077, 0.6637], ["O", 0.5469, 0.2488, 0.6698], ["O", 0.8149, 0.1655, 0.9686], ["Nb", 0.3375, 0.5286, 0.941], ["O", 0.1555, 0.4857, 0.9269], ["O", 0.9006, 0.6182, 0.6698], ["O", 0.329, 0.6415, 0.9688], ["Si", 0.3113, 0.4562, 0.6789], ["O", 0.9054, 0.1532, 0.6611], ["O", 0.2062, 0.911, 0.7685], ["O", 0.7762, 0.4314, 0.6254], ["O", 0.0176, 0.0282, 0.9694], ["Nb", 0.9277, 0.7552, 0.6967], ["O", 0.0025, 0.4813, 0.5771], ["O", 0.0715, 0.6455, 0.7947], ["O", 0.1714, 0.3303, 0.9679], ["O", 0.524, 0.0314, 0.9674], ["O", 0.3512, 0.799, 0.6698], ["Nb", 0.9246, 0.929, 0.837], ["Nb", 0.295, 0.6065, 0.7397], ["O", 0.9623, 0.9183, 0.8766], ["Nb", 0.6644, 0.4979, 0.6025], ["O", 0.9699, 0.1284, 0.8376], ["Nb", 0.0604, 0.1281, 0.7357], ["Si", 0.6493, 0.8384, 0.9338], ["O", 0.1585, 0.8165, 0.5792], ["O", 0.6678, 0.8764, 0.6816], ["O", 0.0012, 0.796, 0.8292], ["O", 0.0045, 0.4826, 0.9687], ["Si", 0.0093, 0.7462, 0.9467], ["O", 0.8546, 0.324, 0.9272], ["Nb", 0.3964, 0.999, 0.6562], ["Nb", 0.1572, 0.1698, 0.9466], ["O", 0.5712, 0.023, 0.6508], ["Si", 0.5088, 0.8259, 0.5896], ["O", 0.6848, 0.3736, 0.7209], ["Nb", 0.8396, 0.0477, 0.694], ["Nb", 0.5828, 0.1937, 0.7068], ["O", 0.5158, 0.5016, 0.5788], ["Si", 0.4419, 0.2934, 0.6531], ["O", 0.3069, 0.4993, 0.7094], ["O", 0.8135, 0.6443, 0.5777], ["O", 0.6479, 0.9856, 0.9249], ["O", 0.1395, 0.3313, 0.5783], ["O", 0.5075, 0.4074, 0.6294], ["O", 0.7789, 0.6602, 0.6272], ["O", 0.8553, 0.1924, 0.578], ["O", 0.6597, 0.347, 0.5787], ["O", 0.3044, 0.8803, 0.6244], ["O", 0.5816, 0.4562, 0.7662], ["Si", 0.876, 0.5907, 0.6379], ["O", 0.3372, 0.8004, 0.7325], ["O", 0.1969, 0.0749, 0.7286], ["O", 0.7848, 0.8459, 0.919], ["O", 0.3593, 0.6882, 0.5779], ["O", 0.496, 0.6894, 0.9254], ["O", 0.5249, 0.8013, 0.6204], ["O", 0.9942, 0.3453, 0.6215], ["O", 0.124, 0.2035, 0.6297], ["Si", 0.9484, 0.9289, 0.9071], ["O", 0.6562, 0.3333, 0.9673], ["O", 0.7419, 0.8293, 0.8327], ["O", 0.3166, 0.1644, 0.5795], ["O", 0.1008, 0.234, 0.7659], ["O", 0.1482, 0.8155, 0.9671], ["O", 0.0378, 0.8761, 0.9266], ["O", 0.3182, 0.1658, 0.9664], ["O", 0.039, 0.2169, 0.7062], ["O", 0.9343, 0.9224, 0.6849], ["O", 0.7169, 0.1301, 0.7043], ["Nb", 0.5299, 0.3585, 0.9389], ["O", 0.5464, 0.204, 0.9234], ["O", 0.0368, 0.6558, 0.6247], ["Si", 0.9956, 0.338, 0.5899], ["Si", 0.0097, 0.485, 0.7814], ["O", 0.4148, 0.6202, 0.7633], ["O", 0.0002, 0.6184, 0.928], ["O", 0.4766, 0.1067, 0.7384], ["O", 0.4803, 0.4899, 0.967], ["Nb", 0.7464, 0.5185, 0.7523], ["Nb", 0.6761, 0.1559, 0.9415], ["O", 0.6634, 0.8329, 0.9659], ["O", 0.6491, 0.5048, 0.9213], ["O", 0.3544, 0.3311, 0.6752]]}, "definitions": "The barrier for holes is the channel's valence edge less the insulator's, and that for electrons is the insulator's conduction edge less the channel's. By our own rule, the glass's valence edge passes over one filled level for every 20 anions, which in oxides usually puts it 0.2 to 0.7 eV under the highest, and with nitrogen can put it further. Its conduction edge passes over up to as many empty levels that are spread over fewer than ten atoms.", "run_times": ["r²SCAN and HSE06 on the channel's crystal (8 atoms): 8 s on 16 vCPUs (Intel Xeon).", "melt, quench and vibrations of the glass with PET-MAD, 6 runs (99 atoms): 994 to 1,351 s each on 4 vCPUs (Intel Xeon).", "r²SCAN relaxation of the glass in the DFT code, 6 runs (99 atoms): 236 to 1,451 s each on 16 vCPUs (AMD EPYC, Intel Xeon).", "levels of the glass in the DFT code, once with HSE06 and twice with dielectric-dependent PBE0, 6 runs (99 atoms): 234 to 504 s each on 16 vCPUs (AMD EPYC, Intel Xeon).", "melt and quench of the insulator on the channel with PET-MAD, 10 runs (279 atoms): 1,383 to 2,145 s each on 16 vCPUs (AMD EPYC).", "r²SCAN relaxation of the stack in the DFT code, 10 runs (375 atoms): 219 to 672 s each on 16 vCPUs (AMD EPYC, Intel Xeon)."]}